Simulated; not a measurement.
{"series": "Core levels after adsorption of aniline on hydroxylated Al₂O₃", "what_changes": "its form and face", "about": "These values are gathered from the members' own records, and the series may have further members that aren't given here. A pair of members is compared in the methods that have both. The methods disagree on it if two put it in opposite orders, each by more than any stated margin, and it's otherwise too close to tell if one is within that margin. Signs are counted likewise. A percentage is null where the mean size is within the margin. Agreement between methods doesn't show that they're right.", "quantities": [{"quantity": "N 1s binding energy from the clean face's vacuum level, in eV", "methods_and_checks": ["Plane-wave PAW DFT in VASP 6.6.1, as the difference of total energies with and without a core hole, corrected on a surface for the hole's periodic images. Each functional takes the same structure, which r²SCAN+rVV10 in our DFT code relaxed, mostly from a learned potential's proposal. Each element's binding energies are tied to one measured line, so the functionals' agreement on their size shows little, and it's their changes between members that test them. The runs have a frozen core, and on our test molecules r²SCAN's 2p shifts of Al, Si, P and S were on average 6 to 7% larger than all-electron PySCF's, by up to 0.6 eV, and some metals' were off by as large a share or more. A small shift whose initial- and final-state parts nearly cancel can be off by a larger one. A member with unlike atoms of an element gives the sort that its note names. Unless the quantity names an element, that atom can be of another element from one member to the next, as the one that binds comes first. Outside metals each face has its own zero, its vacuum level, so a change of binding energy between faces includes that of their potentials, and spectra wouldn't show it as it stands. Members can differ in their site and coverage, and their own records have the known errors."], "members": [{"member": "hydroxylated α-Al₂O₃(0001), with 15.3 bridging OH per nm²", "note": "1s of N in aniline (which has no bond to the surface), bonded to 2 H and C", "r²SCAN": 404.77, "HSE06": 404.77, "PBEsol": 404.78}, {"member": "hydroxylated α-Al₂O₃(1-102), with 4.1 terminal OH and 4.1 bridging OH per nm²", "note": "1s of N in aniline, bonded to 2 H and C, and to Al of the surface", "r²SCAN": 404.54, "HSE06": 404.6, "PBEsol": 404.5}, {"member": "amorphous Al₂O₃ with 7.2 OH per nm²", "note": "1s of N in aniline, bonded to 2 H and C, and to Al of the surface", "r²SCAN": 406.16, "HSE06": 406.22, "PBEsol": 406.1}], "agreement": {"margin": 0.1, "all methods": {"on_each_member's_sign": {"agree": 3, "disagree": 0}, "on_each_pair's_order": {"agree": 3, "disagree": 0}}, "HSE06 against r²SCAN": {"on_each_member's_sign": {"agree": 3, "disagree": 0}, "on_each_pair's_order": {"agree": 3, "disagree": 0}, "mean_difference": 0.04, "mean_absolute_difference_as_percent_of_the_mean_size": 0.0, "mean_absolute_difference_in_changes_between_members_as_percent_of_their_mean_size": 3.7}, "PBEsol against r²SCAN": {"on_each_member's_sign": {"agree": 3, "disagree": 0}, "on_each_pair's_order": {"agree": 3, "disagree": 0}, "mean_difference": -0.03, "mean_absolute_difference_as_percent_of_the_mean_size": 0.0, "mean_absolute_difference_in_changes_between_members_as_percent_of_their_mean_size": 4.3}}}, {"quantity": "shift from free aniline's N bonded to 2 H and C, in eV", "methods_and_checks": ["Plane-wave PAW DFT in VASP 6.6.1, as the difference of total energies with and without a core hole, corrected on a surface for the hole's periodic images. Each functional takes the same structure, which r²SCAN+rVV10 in our DFT code relaxed, mostly from a learned potential's proposal. Each element's binding energies are tied to one measured line, so the functionals' agreement on their size shows little, and it's their changes between members that test them. The runs have a frozen core, and on our test molecules r²SCAN's 2p shifts of Al, Si, P and S were on average 6 to 7% larger than all-electron PySCF's, by up to 0.6 eV, and some metals' were off by as large a share or more. A small shift whose initial- and final-state parts nearly cancel can be off by a larger one. A member with unlike atoms of an element gives the sort that its note names. Unless the quantity names an element, that atom can be of another element from one member to the next, as the one that binds comes first. Outside metals each face has its own zero, its vacuum level, so a change of binding energy between faces includes that of their potentials, and spectra wouldn't show it as it stands. Members can differ in their site and coverage, and their own records have the known errors."], "members": [{"member": "hydroxylated α-Al₂O₃(0001), with 15.3 bridging OH per nm²", "note": "1s of N in aniline (which has no bond to the surface), bonded to 2 H and C; counted from free aniline's N bonded to 2 H and C", "r²SCAN": -0.51, "HSE06": -0.51, "PBEsol": -0.53}, {"member": "hydroxylated α-Al₂O₃(1-102), with 4.1 terminal OH and 4.1 bridging OH per nm²", "note": "1s of N in aniline, bonded to 2 H and C, and to Al of the surface; counted from free aniline's N bonded to 2 H and C", "r²SCAN": -0.74, "HSE06": -0.67, "PBEsol": -0.81}, {"member": "amorphous Al₂O₃ with 7.2 OH per nm²", "note": "1s of N in aniline, bonded to 2 H and C, and to Al of the surface; counted from free aniline's N bonded to 2 H and C", "r²SCAN": 0.88, "HSE06": 0.94, "PBEsol": 0.8}], "agreement": {"margin": 0.1, "all methods": {"on_each_member's_sign": {"agree": 3, "disagree": 0}, "on_each_pair's_order": {"agree": 3, "disagree": 0}}, "HSE06 against r²SCAN": {"on_each_member's_sign": {"agree": 3, "disagree": 0}, "on_each_pair's_order": {"agree": 3, "disagree": 0}, "mean_difference": 0.0433, "mean_absolute_difference_as_percent_of_the_mean_size": 6.1, "mean_absolute_difference_in_changes_between_members_as_percent_of_their_mean_size": 4.3}, "PBEsol against r²SCAN": {"on_each_member's_sign": {"agree": 3, "disagree": 0}, "on_each_pair's_order": {"agree": 3, "disagree": 0}, "mean_difference": -0.0567, "mean_absolute_difference_as_percent_of_the_mean_size": 8.0, "mean_absolute_difference_in_changes_between_members_as_percent_of_their_mean_size": 3.7}}}, {"quantity": "C 1s binding energy from the clean face's vacuum level, in eV", "methods_and_checks": ["Plane-wave PAW DFT in VASP 6.6.1, as the difference of total energies with and without a core hole, corrected on a surface for the hole's periodic images. Each functional takes the same structure, which r²SCAN+rVV10 in our DFT code relaxed, mostly from a learned potential's proposal. Each element's binding energies are tied to one measured line, so the functionals' agreement on their size shows little, and it's their changes between members that test them. The runs have a frozen core, and on our test molecules r²SCAN's 2p shifts of Al, Si, P and S were on average 6 to 7% larger than all-electron PySCF's, by up to 0.6 eV, and some metals' were off by as large a share or more. A small shift whose initial- and final-state parts nearly cancel can be off by a larger one. A member with unlike atoms of an element gives the sort that its note names. Unless the quantity names an element, that atom can be of another element from one member to the next, as the one that binds comes first. Outside metals each face has its own zero, its vacuum level, so a change of binding energy between faces includes that of their potentials, and spectra wouldn't show it as it stands. Members can differ in their site and coverage, and their own records have the known errors."], "members": [{"member": "hydroxylated α-Al₂O₃(0001), with 15.3 bridging OH per nm²", "note": "1s of C in aniline (which has no bond to the surface), bonded to 2 C and N", "r²SCAN": 290.74, "HSE06": 290.8, "PBEsol": 290.77}, {"member": "hydroxylated α-Al₂O₃(1-102), with 4.1 terminal OH and 4.1 bridging OH per nm²", "note": "1s of C in aniline, bonded to 2 C and N", "r²SCAN": 290.88, "HSE06": 290.96, "PBEsol": 290.88}, {"member": "amorphous Al₂O₃ with 7.2 OH per nm²", "note": "1s of C in aniline, bonded to 2 C and N", "r²SCAN": 291.52, "HSE06": 291.6, "PBEsol": 291.52}], "agreement": {"margin": 0.1, "all methods": {"on_each_member's_sign": {"agree": 3, "disagree": 0}, "on_each_pair's_order": {"agree": 3, "disagree": 0}}, "HSE06 against r²SCAN": {"on_each_member's_sign": {"agree": 3, "disagree": 0}, "on_each_pair's_order": {"agree": 3, "disagree": 0}, "mean_difference": 0.0733, "mean_absolute_difference_as_percent_of_the_mean_size": 0.0, "mean_absolute_difference_in_changes_between_members_as_percent_of_their_mean_size": 2.6}, "PBEsol against r²SCAN": {"on_each_member's_sign": {"agree": 3, "disagree": 0}, "on_each_pair's_order": {"agree": 3, "disagree": 0}, "mean_difference": 0.01, "mean_absolute_difference_as_percent_of_the_mean_size": 0.0, "mean_absolute_difference_in_changes_between_members_as_percent_of_their_mean_size": 3.8}}}, {"quantity": "shift from free aniline's C bonded to N and 2 C, in eV", "methods_and_checks": ["Plane-wave PAW DFT in VASP 6.6.1, as the difference of total energies with and without a core hole, corrected on a surface for the hole's periodic images. Each functional takes the same structure, which r²SCAN+rVV10 in our DFT code relaxed, mostly from a learned potential's proposal. Each element's binding energies are tied to one measured line, so the functionals' agreement on their size shows little, and it's their changes between members that test them. The runs have a frozen core, and on our test molecules r²SCAN's 2p shifts of Al, Si, P and S were on average 6 to 7% larger than all-electron PySCF's, by up to 0.6 eV, and some metals' were off by as large a share or more. A small shift whose initial- and final-state parts nearly cancel can be off by a larger one. A member with unlike atoms of an element gives the sort that its note names. Unless the quantity names an element, that atom can be of another element from one member to the next, as the one that binds comes first. Outside metals each face has its own zero, its vacuum level, so a change of binding energy between faces includes that of their potentials, and spectra wouldn't show it as it stands. Members can differ in their site and coverage, and their own records have the known errors."], "members": [{"member": "hydroxylated α-Al₂O₃(0001), with 15.3 bridging OH per nm²", "note": "1s of C in aniline (which has no bond to the surface), bonded to 2 C and N; counted from free aniline's C bonded to N and 2 C", "r²SCAN": -0.6, "HSE06": -0.61, "PBEsol": -0.63}, {"member": "hydroxylated α-Al₂O₃(1-102), with 4.1 terminal OH and 4.1 bridging OH per nm²", "note": "1s of C in aniline, bonded to 2 C and N; counted from free aniline's C bonded to N and 2 C", "r²SCAN": -0.46, "HSE06": -0.45, "PBEsol": -0.52}, {"member": "amorphous Al₂O₃ with 7.2 OH per nm²", "note": "1s of C in aniline, bonded to 2 C and N; counted from free aniline's C bonded to N and 2 C", "r²SCAN": 0.19, "HSE06": 0.2, "PBEsol": 0.12}], "agreement": {"margin": 0.1, "all methods": {"on_each_member's_sign": {"agree": 3, "disagree": 0}, "on_each_pair's_order": {"agree": 3, "disagree": 0}}, "HSE06 against r²SCAN": {"on_each_member's_sign": {"agree": 3, "disagree": 0}, "on_each_pair's_order": {"agree": 3, "disagree": 0}, "mean_difference": 0.00333, "mean_absolute_difference_as_percent_of_the_mean_size": 2.4, "mean_absolute_difference_in_changes_between_members_as_percent_of_their_mean_size": 2.5}, "PBEsol against r²SCAN": {"on_each_member's_sign": {"agree": 3, "disagree": 0}, "on_each_pair's_order": {"agree": 3, "disagree": 0}, "mean_difference": -0.0533, "mean_absolute_difference_as_percent_of_the_mean_size": 12.8, "mean_absolute_difference_in_changes_between_members_as_percent_of_their_mean_size": 5.1}}}, {"quantity": "shift from free aniline's C bonded to H and 2 C, in eV", "methods_and_checks": ["Plane-wave PAW DFT in VASP 6.6.1, as the difference of total energies with and without a core hole, corrected on a surface for the hole's periodic images. Each functional takes the same structure, which r²SCAN+rVV10 in our DFT code relaxed, mostly from a learned potential's proposal. Each element's binding energies are tied to one measured line, so the functionals' agreement on their size shows little, and it's their changes between members that test them. The runs have a frozen core, and on our test molecules r²SCAN's 2p shifts of Al, Si, P and S were on average 6 to 7% larger than all-electron PySCF's, by up to 0.6 eV, and some metals' were off by as large a share or more. A small shift whose initial- and final-state parts nearly cancel can be off by a larger one. A member with unlike atoms of an element gives the sort that its note names. Unless the quantity names an element, that atom can be of another element from one member to the next, as the one that binds comes first. Outside metals each face has its own zero, its vacuum level, so a change of binding energy between faces includes that of their potentials, and spectra wouldn't show it as it stands. Members can differ in their site and coverage, and their own records have the known errors."], "members": [{"member": "hydroxylated α-Al₂O₃(0001), with 15.3 bridging OH per nm²", "note": "1s of C in aniline (which has no bond to the surface), bonded to H and 2 C; counted from free aniline's C bonded to H and 2 C (the one at 289.86 eV in r²SCAN, 1.39 and 1.40 Å from its heavy neighbours). Of its like atoms that share a line, only the one with the hole gives the shift. They differ in the gas, so a step to another member can include a change of atom.", "r²SCAN": -0.49, "HSE06": -0.49, "PBEsol": -0.53}, {"member": "hydroxylated α-Al₂O₃(1-102), with 4.1 terminal OH and 4.1 bridging OH per nm²", "note": "1s of C in aniline, bonded to H and 2 C; counted from free aniline's C bonded to H and 2 C (the one at 289.86 eV in r²SCAN, 1.39 and 1.40 Å from its heavy neighbours). Of its like atoms that share a line, only the one with the hole gives the shift. They differ in the gas, so a step to another member can include a change of atom.", "r²SCAN": -0.17, "HSE06": -0.15, "PBEsol": -0.24}, {"member": "amorphous Al₂O₃ with 7.2 OH per nm²", "note": "1s of C in aniline, bonded to H and 2 C; counted from free aniline's C bonded to H and 2 C (the one at 289.86 eV in r²SCAN, 1.39 and 1.40 Å from its heavy neighbours). Of its like atoms that share a line, only the one with the hole gives the shift. They differ in the gas, so a step to another member can include a change of atom.", "r²SCAN": 0.33, "HSE06": 0.35, "PBEsol": 0.25}], "agreement": {"margin": 0.1, "all methods": {"on_each_member's_sign": {"agree": 3, "disagree": 0}, "on_each_pair's_order": {"agree": 3, "disagree": 0}}, "HSE06 against r²SCAN": {"on_each_member's_sign": {"agree": 3, "disagree": 0}, "on_each_pair's_order": {"agree": 3, "disagree": 0}, "mean_difference": 0.0133, "mean_absolute_difference_as_percent_of_the_mean_size": 4.0, "mean_absolute_difference_in_changes_between_members_as_percent_of_their_mean_size": 2.4}, "PBEsol against r²SCAN": {"on_each_member's_sign": {"agree": 3, "disagree": 0}, "on_each_pair's_order": {"agree": 3, "disagree": 0}, "mean_difference": -0.0633, "mean_absolute_difference_as_percent_of_the_mean_size": 19.2, "mean_absolute_difference_in_changes_between_members_as_percent_of_their_mean_size": 4.9}}}, {"quantity": "shift from the substrate's own line, of a surface atom that the species has changed, in eV", "methods_and_checks": ["Plane-wave PAW DFT in VASP 6.6.1, as the difference of total energies with and without a core hole, corrected on a surface for the hole's periodic images. Each functional takes the same structure, which r²SCAN+rVV10 in our DFT code relaxed, mostly from a learned potential's proposal. Each element's binding energies are tied to one measured line, so the functionals' agreement on their size shows little, and it's their changes between members that test them. The runs have a frozen core, and on our test molecules r²SCAN's 2p shifts of Al, Si, P and S were on average 6 to 7% larger than all-electron PySCF's, by up to 0.6 eV, and some metals' were off by as large a share or more. A small shift whose initial- and final-state parts nearly cancel can be off by a larger one. A member with unlike atoms of an element gives the sort that its note names. Unless the quantity names an element, that atom can be of another element from one member to the next, as the one that binds comes first. Outside metals each face has its own zero, its vacuum level, so a change of binding energy between faces includes that of their potentials, and spectra wouldn't show it as it stands. Members can differ in their site and coverage, and their own records have the known errors."], "members": [{"member": "hydroxylated α-Al₂O₃(1-102), with 4.1 terminal OH and 4.1 bridging OH per nm²", "note": "2p3/2 of surface Al bonded to 5 O, and to N of the species", "r²SCAN": 0.04, "HSE06": 0.05, "PBEsol": 0.04}, {"member": "amorphous Al₂O₃ with 7.2 OH per nm²", "note": "2p3/2 of surface Al bonded to 5 O, and to N of the species", "r²SCAN": 0.56, "HSE06": 0.57, "PBEsol": 0.53}], "agreement": {"margin": 0.1, "all methods": {"on_each_member's_sign": {"agree": 1, "disagree": 0, "too_close_to_tell": 1}, "on_each_pair's_order": {"agree": 1, "disagree": 0}}, "HSE06 against r²SCAN": {"on_each_member's_sign": {"agree": 1, "disagree": 0, "too_close_to_tell": 1}, "on_each_pair's_order": {"agree": 1, "disagree": 0}, "mean_difference": 0.01, "mean_absolute_difference_as_percent_of_the_mean_size": 3.3, "mean_absolute_difference_in_changes_between_members_as_percent_of_their_mean_size": 0.0}, "PBEsol against r²SCAN": {"on_each_member's_sign": {"agree": 1, "disagree": 0, "too_close_to_tell": 1}, "on_each_pair's_order": {"agree": 1, "disagree": 0}, "mean_difference": -0.015, "mean_absolute_difference_as_percent_of_the_mean_size": 5.0, "mean_absolute_difference_in_changes_between_members_as_percent_of_their_mean_size": 5.8}}}]}